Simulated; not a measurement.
{"formula": "Cs2RuCl5F", "space_group": "I4mm", "property": "refractive index and optical absorption", "method": {"name": "r²SCAN+rVV10 by independent particles, moved to HSE06's gap, without excitons, local fields, phonons or spin–orbit coupling", "program": "dft", "known_error": "We have no test on magnets, and in our tests on 54 other crystals with direct gaps over 1.2 eV, it missed the refractive index measured below the gap by 3% on average."}, "notes": ["The onsets share the error of HSE06's gap. In our one test on a magnet of a 4d or 5d metal HSE06's gap was about 2 eV wider than the measured one, and in 44 magnetic insulators of 3d metals it missed by 0.7 eV on average.", "The remaining notes are on the crystal's structure and ground state.", "Without a U, the gap in r²SCAN+rVV10 of a compound with moments on an open d shell can be several times too narrow.", "r²SCAN+rVV10 can choose the wrong magnetic order, or give one to a crystal that really has none."], "caution": "Some of these results are doubtful; see the notes after them.", "values": {"refractive_index_at_long_wavelengths": 1.83, "electronic_permittivity": 3.34, "refractive_index_at_589_nm": 1.89, "refractive_index_at_589_nm_by_polarisation": {"across c": 1.9, "along c": 1.86}, "birefringence_at_long_wavelengths": 0.033, "birefringence_at_589_nm": 0.033, "abbe_number": null, "onset_of_direct_absorption_at_1_per_μm_eV": 3.29, "onset_above_band_gap_eV": 1.24, "onset_of_direct_absorption_at_10_per_μm_eV": 3.35, "direct_absorption_at_589_nm_per_μm": 0.03, "efficiency_of_an_ideal_solar_cell_0.5_μm_thick_by_direct_absorption_percent": 2.4}, "structure": {"cell": {"a": 7.147, "c": 9.915}, "sites": [["Cs", "4b", 0, 0.5, 0], ["Ru", "2a", 0, 0, 0.2475], ["Cl", "2a", 0, 0, 0.0156], ["Cl", "8c", 0.233, 0.233, 0.2509], ["F", "2a", 0, 0, 0.4393]], "relaxed_in": "r²SCAN+rVV10", "starting_structure": "a calculated one from the Alexandria database"}, "ground_state": {"method": "r²SCAN+rVV10", "program": "dft", "energy_above_hull_meV_per_atom": 11, "magnetic_order": "antiferromagnetic"}, "notes_on_the_results": {"notes": ["Every transition is moved up by 1.47 eV, which makes the least direct gap 2.06 eV, as in HSE06. That is also its band gap, to within 0.02 eV.", "The transition across r²SCAN+rVV10's least direct gap is forbidden or nearly so: its Kane energy 2|p|²/m is under 0.01 eV. No transition at that point up to 3.0 eV higher has a mean Kane energy of 1 eV.", "Direct absorption that is under 1 per μm, but can still matter in a thick piece, begins at the least direct gap of 2.06 eV.", "Some polarisation reaches 1 per μm at 2.77 eV, but from 2.82 to 3.28 eV none does, and only at 3.29 eV do they all. By axis, it is first reached at 3.29 eV across c and 2.77 eV along c. In between, the strongest absorption falls back to 0.00 per μm, at 3.11 eV.", "Up to 9 eV, the mean ε₂, smoothed by 0.1 eV, has 5 peaks, of which the lowest in energy and the most prominent are 0.54 at 3.4 eV, 2.2 at 4.2 eV, 2.8 at 6.0 eV and 3.0 at 7.7 eV.", "Light of 589 nm lies above the direct gap, so the index there is the real part of a complex one, which we haven't tested and which can change fast with the wavelength. The mean index rises by 0.0548 from 656 to 486 nm, for an Abbe number of 16.2, which doesn't count, since the crystal absorbs at or near those wavelengths.", "Sunlight (AM1.5G) offers 13.5 mA/cm² above the band gap of 2.05 eV, of which a film 500 nm thick on a mirror, with no reflection at its front, absorbs 1.6. With only the radiative loss of a perfect absorber with that gap, a film's efficiency would be 2.4%. That is as uncertain as the absorption near the edge.", "The shift exceeds the gap that it corrects, so the strength of the absorption near the edge is uncertain. Where that absorption is strong, the index is uncertain too, even at long wavelengths. In a magnet one shift for all transitions is crude, and those within an ion's own shell, which colour many such crystals, are missing.", "A weaker band lies below the main absorption, and the onset at 1 per μm may be either's.", "The remaining notes are on the crystal's structure and ground state.", "The ground state leaves out spin–orbit coupling, which is strong on Ru, and can change or remove the moments, and with them the order and any gap."]}, "run_times": {"this_property": ["HSE06 single point with band energies (18 atoms, 3×3×3 k-mesh, bands at 6 k-points, spin-polarised): 80 s on 16 vCPUs (Intel Xeon).", "r²SCAN+rVV10 single point with independent-particle optics (18 atoms, 72 k-points, 176 bands, k·p interpolation between the k-points, spin-polarised): 1.9 min on 16 vCPUs (Intel Xeon).", "r²SCAN+rVV10 single point with independent-particle optics (18 atoms, 72 k-points, 1 k-point for the optics, 38 empty bands, spin-polarised): 68 s on 16 vCPUs (Intel Xeon).", "Together these used 69 vCPU-minutes."]}}